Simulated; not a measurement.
{"formula": "CaY2GeC", "space_group": "P4/mmm", "property": "Bader charges", "method": {"name": "r²SCAN, with Bader's analysis of the density", "program": "our DFT code", "known_error": "In our tests on over 100 crystals, our DFT code's and VASP's mean charges of an element differed by 0.01 e in the median, and by about 0.3 e at most, in perchlorates, where our DFT code's match a calculation with all the electrons."}, "notes": ["A Bader charge is not an oxidation state: in a salt it's usually smaller, and in an alloy it also counts how the atoms share the space.", "Our own script averages the atoms' charges, and gives any maximum of the density on a bond between two like atoms of a non-metal or metalloid to those atoms.", "Electrons between the atoms, as in an electride, count as an atom's unless the density has a maximum there."], "values": {"mean_charges_e": {"Ca": 1.32, "Y": 1.66, "Ge": -2.31, "C": -2.34}, "mean_basin_volumes_Å3": {"Ca": 13.8, "Y": 17.2, "Ge": 44.8, "C": 19.9}}, "structure": {"cell": {"a": 4.836, "c": 4.834}, "sites": [["Ca", "1a", 0, 0, 0], ["Y", "2e", 0, 0.5, 0.5], ["Ge", "1c", 0.5, 0.5, 0], ["C", "1b", 0, 0, 0.5]], "relaxed_in": "r²SCAN", "starting_structure": "a calculated one from the Alexandria database"}, "ground_state": {"method": "r²SCAN", "program": "our DFT code", "energy_above_hull_meV_per_atom": 86, "magnetic_order": "none"}, "run_times": {"this_property": ["Our DFT code, r²SCAN single point with Bader charges (5 atoms, 700 k-points): 9 s on 4 vCPUs (AMD EPYC)."]}}